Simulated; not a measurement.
{"formula": "C10H14O5", "space_group": "P-1", "property": "spin–orbit splittings at the band edges", "method": {"name": "r²SCAN with spin–orbit coupling", "program": "dft", "known_error": "In our tests on 11 semiconductors with no atom heavier than tellurium, r²SCAN's split-off energies were typically 5% under the measured ones (in Carrier and Wei, arXiv:cond-mat/0403409), while its gaps are usually too narrow, and its spin splittings have had only one test against measurement (Sakano et al., arXiv:1205.3005)."}, "notes": ["The bands, and so the gap, were made self-consistent with spin–orbit coupling, with no atom moved.", "The crystal has an inversion, which with time reversal keeps every level twofold, so no band's spins are split.", "Coordinates of k are in the reciprocal axes of the conventional cell.", "The remaining notes are on the crystal's structure and ground state.", "In a crystal of molecules, the gap in r²SCAN+rVV10 was typically 35 to 45% narrower than by G₀W₀ in our tests."], "structure": {"cell": {"a": 6.71, "b": 6.859, "c": 12.233, "alpha": 72.54, "beta": 76.89, "gamma": 68.37}, "sites": [["C", "2i", 0.0297, 0.268, 0.3262], ["C", "2i", 0.0876, 0.2214, 0.6227], ["C", "2i", 0.1099, 0.7163, 0.8491], ["C", "2i", 0.1129, 0.7559, 0.323], ["C", "2i", 0.1509, 0.2298, 0.4967], ["C", "2i", 0.1625, 0.7, 0.7274], ["C", "2i", 0.2365, 0.6911, 0.0181], ["C", "2i", 0.2718, 0.1812, 0.6828], ["C", "2i", 0.3625, 0.6673, 0.6709], ["C", "2i", 0.3965, 0.1277, 0.857], ["H", "2i", 0.1027, 0.395, 0.2789], ["H", "2i", 0.1467, 0.7686, 0.2308], ["H", "2i", 0.1538, 0.1134, 0.3174], ["H", "2i", 0.1391, 0.8564, 0.0222], ["H", "2i", 0.1502, 0.5808, 0.0712], ["H", "2i", 0.2269, 0.356, 0.4569], ["H", "2i", 0.2443, 0.7304, 0.3687], ["H", "2i", 0.2729, 0.076, 0.4843], ["H", "2i", 0.3242, 0.1357, 0.9452], ["H", "2i", 0.3929, 0.6485, 0.046], ["H", "2i", 0.3956, 0.6618, 0.5808], ["H", "2i", 0.4737, 0.2515, 0.8176], ["H", "2i", 0.495, 0.6497, 0.7136], ["H", "2i", 0.5152, 0.9696, 0.8531], ["O", "2i", 0.0321, 0.7261, 0.5566], ["O", "2i", 0.0744, 0.2333, 0.1017], ["O", "2i", 0.2188, 0.1693, 0.7966], ["O", "2i", 0.2835, 0.6709, 0.9005], ["O", "2i", 0.4552, 0.1598, 0.6337]], "relaxed_in": "r²SCAN+rVV10", "starting_structure": "a measured one from the Crystallography Open Database"}, "values": {"r²SCAN_gap_without_the_coupling_eV": 3.35, "r²SCAN_gap_with_the_coupling_eV": 3.35, "valence_top_at": "zone-boundary point k = (0.5, 0, 0)", "conduction_bottom_at": "near k = (0.13, 0.29, 0.54)", "valence_spin_splitting_meV": 0, "valence_spin_splitting_coefficient_α_eV_Å": 0, "conduction_spin_splitting_meV": 0, "conduction_spin_splitting_coefficient_α_eV_Å": 0}, "ground_state": {"method": "r²SCAN+rVV10", "program": "dft", "energy_above_hull_meV_per_atom": 246, "magnetic_order": "none"}, "notes_on_the_results": {"notes": ["Without the coupling, neither edge is a threefold level that lies clear of the other bands, so no split-off energy is given.", "The remaining notes are on the crystal's structure and ground state.", "Its volume ends 8% smaller than in the measured structure from which it began. The calculation leaves out thermal and zero-point expansion."]}, "run_times": {"this_property": ["r²SCAN single point, 2 runs (58 atoms): 11 s (24 k-points) and 20 s (90 k-points) on 16 vCPUs (Intel Xeon).", "r²SCAN single point with band energies, 2 runs (58 atoms, 24 k-points): 18 s (bands at 60 k-points) and 28 s (bands at 90 k-points) on 16 vCPUs (Intel Xeon).", "r²SCAN+SOC single point with band energies (58 atoms, 24 k-points, with a search for the band edges over many further k-points): 40 s on 16 vCPUs (Intel Xeon).", "Together these used 31 vCPU-minutes."]}}